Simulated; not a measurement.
{"material": "A free film of monoclinic (P2₁/c) ZrO2 with (010) faces, 6 layers of cations thick, at its crystal's own lattice, with 2 × (O added as a peroxide) on each face of the cell", "series": ["A free film of monoclinic (P2₁/c) ZrO2 with (010) faces, 6 layers of cations thick, at its crystal's own lattice, with both faces ended alike. What changes is the ending.", "A free film of ZrO2 with faces that come from the fluorite cube's {100}, 6 layers of cations thick, at its crystal's own lattice, with 2 × (O added as a peroxide) on each face of the cell. What changes is the phase and its face.", "A free film of a compound in the phase monoclinic (P2₁/c) with (010) faces, 6 layers of cations thick, at its crystal's own lattice, with 2 × (O added as a peroxide) on each face of the cell. What changes is the compound.", "A free film of monoclinic (P2₁/c) ZrO2 with (010) faces, 6 layers of cations thick, at its crystal's own lattice, with n × (O added as a peroxide) on each face of the cell. What changes is the number n."], "method": "Plane-wave PAW DFT in VASP 6.6.1, with static nuclei and a 600 eV cutoff, on a neutral periodic film of Zr12O28 with 14 Å of vacuum and a dipole correction. It was cut from the crystal's r²SCAN+rVV10 structure (indexed on a cell of 5.130, 5.234 and 5.291 Å at 90.0°, 99.1° and 90.0°), with a face of 5.130 × 5.291 Å at 80.9°. Energies are on a 2×2 k-mesh that is shifted off Γ. Levels are on a 2×2 one with Γ, which can miss a band's edge, and so are HSE06's energies, as differences from r²SCAN+rVV10's. One-shot HSE06 is HSE06's energy and levels on r²SCAN+rVV10's orbitals, without self-consistency. There is no vibrational energy, substrate or electrode. The learned potential PET-MAD, with an electrostatic term of ours, relaxed 399 arrangements of a face on 1 cut of the crystal, with the inside held, and then 17 whole films. With its steps, r²SCAN+rVV10 relaxed 1 structure. No larger cell was searched, and no other phase unless the film fell into it. Every atom was free, with no symmetry. The other functionals' values are single points on that structure and on its crystal's. By our own marks, a film keeps its phase if at most a twentieth of its middle layers' bonds break, as few are new, and as vectors they lie within 0.42 Å of the crystal's on average. A bond that moves by over 1.2 Å counts as broken.", "known_errors": ["We have no measured energy for this sort of ending.", "The crystals' ionisation energies in HSE06, one-shot or self-consistent, against 9 from photoemission on oxides and GaN: 7% off on average (our mark is 10%), and 3 are too large in size; the changes between them are 71% off (mark 50%), and 24 of 27 go the right way. This missed our marks.", "A search with twice the effort, from another seed, found a lower form, by over 0.02 J/m², in 3 of 34 films with an ending or moved ions that keep their phase. The largest gain was 0.09 J/m², or 8% of their mean surface energy.", "The records give the forms so found, but a film with no such start may have missed as much.", "In PBEsol, Quantum ESPRESSO's energies for each area differ from VASP's by 1.1% on average, in 82 of our bare films.", "On average over the 319 of our bare ZrO2 films that had both, one-shot HSE06 differs from self-consistent HSE06 by 0.2% in the energy for each area, +0.05 eV (+0.6%) in the ionisation energy and +0.12 eV (+2.4%) in the gap."], "thickness_at_the_crystal's_density_nm": 1.57, "r²SCAN+rVV10_phase": "Of the 42 bonds that its middle has as cut, it has broken 2, and it has made 0 new. As vectors they lie 0.27 Å from the crystal's. The coordination there is 6.6. So it keeps its phase.", "energies": {"about": "The film's energy over that of its crystal and the gases, for the area of its two faces, so it's their mean. The cell takes up 2 O2, as free molecules at 0 K.", "surface_energy_J_per_m2": {"r²SCAN+rVV10": 1.52, "r²SCAN": 1.451, "PBEsol": 1.193, "LDA": 1.052, "one-shot HSE06": 1.548, "HSE06": 1.535, "spread_as_percent_of_the_main_value": 33}, "the_compound's_usual_phase": "monoclinic (P2₁/c)", "the_film's_energy_over_that_phase's_crystal_and_the_gases_meV_per_cation": {"r²SCAN+rVV10": 423.7, "r²SCAN": 404.5, "PBEsol": 332.6, "LDA": 293.2, "one-shot HSE06": 431.7, "HSE06": 427.8}, "coverage": "7.46 × (O added as a peroxide) per nm²", "energy_of_the_change_from_the_bare_film_eV": {"for": "each (O added as a peroxide)", "r²SCAN+rVV10": -0.069, "r²SCAN": 0.053, "PBEsol": -0.115, "LDA": -0.442, "one-shot HSE06": 0.212, "HSE06": 0.199, "methods_agree_on_the_sign": "no"}}, "r²SCAN+rVV10_stress": {"about": "The film's stress beyond its crystal's, as the mean of its two faces. It's positive where a face would shrink, and x is along the cell's first axis.", "surface_stress_N_per_m": {"xx": -0.38, "yy": 4.27, "xy": -0.99}}, "levels_eV": {"the_top's_vacuum_over_the_bottom's": {"r²SCAN+rVV10": 0.01, "r²SCAN": 0.01, "PBEsol": 0.01, "LDA": 0.01, "HSE06": 0.01}, "about_the_edges": "Against the vacuum beside each face. The film's own edges are its last filled and first empty levels, wherever in the film they lie. The crystal's edges are those of the bulk, placed by the mean potential at the middle layers' cations, so they leave out surface states and confinement.", "the_film's_own_edges": {"r²SCAN+rVV10": {"top": {"ionisation_energy": 7.68, "electron_affinity": 4.19}, "bottom": {"ionisation_energy": 7.68, "electron_affinity": 4.19}, "gap": 3.49}, "one-shot HSE06": {"top": {"ionisation_energy": 8.57, "electron_affinity": 3.72}, "bottom": {"ionisation_energy": 8.57, "electron_affinity": 3.72}, "gap": 4.85}, "HSE06": {"top": {"ionisation_energy": 8.6, "electron_affinity": 3.87}, "bottom": {"ionisation_energy": 8.59, "electron_affinity": 3.86}, "gap": 4.72}}, "the_crystal's_edges": {"r²SCAN+rVV10": {"top": {"ionisation_energy": 8.22, "electron_affinity": 4.07}, "bottom": {"ionisation_energy": 8.21, "electron_affinity": 4.06}, "gap": 4.14}, "one-shot HSE06": {"top": {"ionisation_energy": 8.95, "electron_affinity": 3.63}, "bottom": {"ionisation_energy": 8.94, "electron_affinity": 3.63}, "gap": 5.31}, "HSE06": {"top": {"ionisation_energy": 9.0, "electron_affinity": 3.78}, "bottom": {"ionisation_energy": 8.99, "electron_affinity": 3.77}, "gap": 5.22}}, "change_in_the_crystal's_ionisation_energy_from_the_bare_film_as_the_faces'_mean": {"r²SCAN+rVV10": 0.13, "one-shot HSE06": 0.13, "HSE06": 0.16, "methods_agree_on_the_sign": "yes"}, "a_triplet's_energy_over_this_state_in_r²SCAN+rVV10": "about 4.1. "}, "r²SCAN+rVV10_structure": {"about": "Coordinations are Hoppe's effective ones, with their weighted bond lengths. An anion's charge is Bader's, with its hydrogens'. A face's anions are those down to 1.2 Å under its outer layer of cations.", "space_group_within_0.05_A": "Pc", "its_cut_leaves_two_like_faces": true, "the_crystal": {"coordination": 6.7, "bond_A": 2.143, "bader_charge_e": 2.67, "anions": ["4 O on 3 cations at 2.10 Å, -1.31 e", "4 O on 4 cations at 2.21 Å, -1.36 e"]}, "layers_of_cations_from_the_top": {"coordination": [8.0, 6.8, 6.6, 6.6, 6.8, 8.0], "bond_A": [2.185, 2.153, 2.138, 2.138, 2.153, 2.185], "bader_charge_e": [2.64, 2.67, 2.67, 2.67, 2.67, 2.64]}, "spacings_between_them_A": [2.375, 2.661, 2.602, 2.661, 2.375], "their_changes_from_the_crystal's_percent": [-9.2, 1.7, -0.6, 1.7, -9.2], "each_face's_anions_and_any_foreign_ones_inside": {"top": ["2 O on 4 cations at 2.21 Å, -1.35 e", "4 O of a peroxide on 2 cations at 2.17 Å, -0.65 e"], "bottom": ["2 O on 4 cations at 2.21 Å, -1.35 e", "4 O of a peroxide on 2 cations at 2.17 Å, -0.65 e"]}, "cell_A": [[5.13, 0.0, 0.0], [0.84, 5.224, 0.0], [0.0, 0.0, 29.0]], "fractional_positions": {"O": "0.0919 0.0837 0.7583; 0.5894 0.5872 0.7582; 0.3951 0.4074 0.7575; 0.8988 0.9025 0.7573; 0.9951 0.4944 0.6884; 0.4944 0.9955 0.6867; 0.5026 0.4939 0.6689; 0.9934 0.0080 0.6677; 0.0987 0.6128 0.6044; 0.5360 0.0206 0.5954; 0.6045 0.5340 0.5813; 0.0539 0.1390 0.5792; 0.9346 0.8505 0.5149; 0.4438 0.0330 0.5022; 0.4438 0.5330 0.4978; 0.9346 0.3504 0.4851; 0.0538 0.6390 0.4208; 0.6045 0.0340 0.4187; 0.5359 0.5206 0.4046; 0.0987 0.1128 0.3956; 0.9934 0.5080 0.3323; 0.5026 0.9939 0.3311; 0.4943 0.4956 0.3133; 0.9951 0.9944 0.3116; 0.8987 0.4025 0.2427; 0.3951 0.9075 0.2425; 0.5894 0.0873 0.2418; 0.0919 0.5837 0.2417", "Zr": "0.7452 0.2451 0.7189; 0.2459 0.7482 0.7181; 0.7455 0.7354 0.6369; 0.2412 0.2541 0.6364; 0.2828 0.7972 0.5524; 0.7257 0.2278 0.5373; 0.7257 0.7278 0.4627; 0.2828 0.2972 0.4476; 0.2412 0.7541 0.3636; 0.7455 0.2355 0.3631; 0.2458 0.2482 0.2819; 0.7452 0.7452 0.2811"}}, "run_times": ["a crystal's r²SCAN+rVV10 relaxation in VASP, with steps from PET-MAD, 10 runs (12 to 24 atoms): 274 to 1,537 s each on 16 vCPUs (AMD EPYC, Intel Xeon).", "a search of the faces with the learned potential PET-MAD, 5 runs (36 to 40 atoms): 96 to 183 s each on 16 vCPUs (AMD EPYC, Intel Xeon).", "a film's r²SCAN+rVV10 relaxation in VASP, with steps from PET-MAD, 2 runs (36 to 40 atoms): 477 to 631 s each on 16 vCPUs (AMD EPYC).", "relaxations with the learned potential PET-MAD, 3 runs (36 to 40 atoms): 33 to 37 s each on 8 vCPUs (AMD EPYC, Intel Xeon).", "a film's single points in VASP, in r²SCAN+rVV10, r²SCAN, PBEsol and the LDA, with Bader's charges by critic2, 2 runs (36 to 40 atoms): 552 to 903 s each on 16 vCPUs (AMD EPYC).", "a film's r²SCAN+rVV10 single point in VASP, as a triplet (40 atoms): 2,098 s on 16 vCPUs (AMD EPYC).", "a film's one-shot HSE06 single point in VASP, after one in r²SCAN+rVV10, 2 runs (36 to 40 atoms): 327 to 470 s each on 16 vCPUs (AMD EPYC, Intel Xeon).", "a film's HSE06 single point in VASP, after one in r²SCAN+rVV10, 2 runs (36 to 40 atoms): 2,090 to 4,104 s each on 32 vCPUs (AMD EPYC, Intel Xeon).", "a crystal's single points in VASP, in r²SCAN+rVV10, r²SCAN, PBEsol and the LDA, with Bader's charges by critic2 (12 atoms): 173 s on 8 vCPUs (AMD EPYC).", "a crystal's one-shot HSE06 single point in VASP, after one in r²SCAN+rVV10, 2 runs (12 atoms): 112 to 197 s each on 8 vCPUs (AMD EPYC).", "a crystal's HSE06 single point in VASP, after one in r²SCAN+rVV10 (12 atoms): 1,066 s on 16 vCPUs (AMD EPYC).", "a crystal's single points in VASP, in r²SCAN+rVV10, r²SCAN, PBEsol and the LDA, with Bader's charges by critic2 (12 atoms): 179 s on 16 vCPUs (AMD EPYC).", "a crystal's HSE06 single point in VASP, after one in r²SCAN+rVV10 (12 atoms): 1,148 s on 32 vCPUs (AMD EPYC).", "a crystal's r²SCAN+rVV10 relaxation in VASP, with steps from PET-MAD, 2 runs (12 atoms): 330 to 446 s each on 8 vCPUs (Intel Xeon).", "a molecule's r²SCAN+rVV10 relaxation in VASP, with steps from PET-MAD, and its single points in the other functionals (2 atoms): 832 s on 16 vCPUs (AMD EPYC)."]}